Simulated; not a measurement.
{"material": "Pt₃Sn(111) on GeO₂(100) (rutile structure)", "family": "metal films on oxides and halides", "design": {"metal": "Pt3Sn(111)", "substrate": "r-GeO2(100)"}, "interface": "Pt₃Sn(111) on GeO₂(100) (rutile structure)", "metal_structure": "L1₂", "model": "A clean film on a clean face, at 0 K. It is strained to a common cell with at least six of its atoms to a layer, and never to a smaller one or a multiple of that, even where the two lattices match, so it usually meets the face at many different sites. The work of adhesion is the work to part them, or twice the metal's surface energy if that is less. The contact angle follows from it by the Young–Dupré equation.", "method": "r²SCAN+rVV10 with PAW at 450 eV, in the DFT code. The learned potential PET-MAD searched for the face's reconstruction and the film's placing, and DFT relaxed the lowest that it found, with the ceramic's lower half held and the film's outer layers rigid. There is no dipole correction. Each material's crystal and surface energy, and an insulator's band edges, were calculated once beforehand, and aren't among this design's timed runs.", "check_against_measurements": {"summary": "The work of adhesion was compared with published wetting, mostly read at second hand (Harding 1970, Ogino 1973, Li 1992, Gladkikh 2015, and others). Nearly all is of liquid drops, whose works were divided by 0.78, the median ratio of the liquids' measured tensions to the calculated surface energies. On 46 pairs, changes were 0.73 J/m² off, against 0.84 for predicting none, but changes of substrate alone were no better than predicting none, and Fe, Co and Ni on silica came out about 1 J/m² too low. So the least change is supported only for a change of metal. A single contact angle, fitted to all pairs, does better, at 0.60. Pairs that reacted in the laboratory were left out, though some are allowed here, such as Ti on MgO. The angle was not scored, and the height and the barrier are unchecked. Three pairs that were found later, on Y₂O₃ and BaTiO₃, were missed by 0.4 to 0.6 J/m², and leave those figures nearly as they are. Only 16 of the listed crystals were compared, so the rest are unchecked, as are films of Sb, Bi and compounds.", "properties": {"work of adhesion": {"bar": "missed, with an error in a change of 0.73 J/m² where at most 0.45 was allowed, and 73% of signs right where 80% were needed", "least_change_taken_as_resolved": "0.8 J/m²"}}, "failed": {"a work of adhesion's change between two substrates": "an error in a change of 0.68 J/m², against a bar of 0.45 and 0.60 for predicting no change"}}, "warnings": ["A barrier below about 1 eV may be no barrier at all, since r²SCAN's Fermi level stops near its own conduction edge, which lies up to 0.8 eV below HSE06's.", "The film is perfectly ordered, and none of its elements is let gather at a face. Its contact angle is only formal."], "caution": "Some of these results are doubtful; see the notes after them.", "work_of_adhesion_J_per_m2": 0.46, "work_to_part_J_per_m2": 0.46, "work_to_part_before_sides_relax_J_per_m2": 0.5, "work_to_part_by_PET_MAD_J_per_m2": 0.14, "given_back_as_sides_relax_J_per_m2": {"film": 0.01, "ceramic": 0.03}, "contact_angle_degrees": 137, "metal_surface_energy_J_per_m2": 1.71, "ceramic_surface_energy_mean_of_both_faces_J_per_m2": 1.46, "first_layer_above_highest_ceramic_atom_angstrom": 2.81, "first_layer_to_nearest_ceramic_atom": {"Pt–O": {"least_angstrom": 3.02, "mean_angstrom": 3.34, "film_atoms": 15, "film_atoms_near_the_least": 11, "near_means_within_angstrom": 0.35}, "Pt–Ge": {"least_angstrom": 3.98, "mean_angstrom": 4.2, "film_atoms": 15, "film_atoms_near_the_least": 11, "near_means_within_angstrom": 0.35}, "Sn–O": {"least_angstrom": 2.36, "mean_angstrom": 2.93, "film_atoms": 5, "film_atoms_near_the_least": 2, "near_means_within_angstrom": 0.35}, "Sn–Ge": {"least_angstrom": 3.54, "mean_angstrom": 3.85, "film_atoms": 5, "film_atoms_near_the_least": 3, "near_means_within_angstrom": 0.35}}, "in_the_top_angstrom_of_a_cell_of_the_bare_face": "1 O and 1 Ge", "area_angstrom2": 126.2, "film_principal_strains": [-0.0362, -0.0598], "angle_as_laid_between_film_shortest_in_plane_bond_and_face_shortest_repeat_degrees": 18.8, "k_mesh": [3, 2, 1], "electron_barrier_with_HSE06_edges_eV": -0.15, "ceramic_HSE06_gap_on_its_mesh_eV": 3.82, "barrier_range_over_the_middle_atoms_eV": 0.15, "barrier_definition": "The bulk's HSE06 conduction edge, lined up on the electrostatic potential at the slab's middle atoms, less the slab's r²SCAN+rVV10 Fermi level. The range is the span of those atoms' line-ups. That span is between single sites of a thin, relaxed slab, and isn't the mean's error. In 173 test designs the innermost atoms alone moved the mean by at most about 0.25 eV.", "bulk_HSE06_and_r2SCAN_edges_seconds_on_16_CPUs": 10, "crystals": ["Pt₃Sn is indexed in Pm-3m, with a = 4.010 Å, as DFT relaxed it. It started from the Crystallography Open Database's entry 1523555, which PET-MAD relaxed first."], "structure_relaxed_by_PET_MAD": {"cell_angstrom": [[-8.795, 2.869, 0.0], [0.0, -14.343, 0.0], [0.0, 0.0, 30.081]], "elements": ["O", "O", "O", "O", "O", "O", "O", "O", "O", "O", "Ge", "Ge", "Ge", "Ge", "Ge", "Ge", "Ge", "Ge", "Ge", "Ge", "O", "O", "O", "O", "O", "O", "O", "O", "O", "O", "O", "O", "O", "O", "O", "O", "O", "O", "O", "O", "Ge", "Ge", "Ge", "Ge", "Ge", "Ge", "Ge", "Ge", "Ge", "Ge", "O", "O", "O", "O", "O", "O", "O", "O", "O", "O", "O", "O", "O", "O", "O", "O", "O", "O", "O", "O", "Ge", "Ge", "Ge", "Ge", "Ge", "Ge", "Ge", "Ge", "Ge", "Ge", "O", "O", "O", "O", "O", "O", "O", "O", "O", "O", "O", "O", "O", "O", "O", "O", "O", "O", "O", "O", "Ge", "Ge", "Ge", "Ge", "Ge", "Ge", "Ge", "Ge", "Ge", "Ge", "O", "O", "O", "O", "O", "O", "O", "O", "O", "O", "Pt", "Pt", "Pt", "Pt", "Pt", "Pt", "Pt", "Pt", "Pt", "Pt", "Pt", "Pt", "Pt", "Pt", "Pt", "Sn", "Sn", "Sn", "Sn", "Sn", "Pt", "Pt", "Pt", "Pt", "Pt", "Pt", "Pt", "Pt", "Pt", "Pt", "Pt", "Pt", "Pt", "Pt", "Pt", "Sn", "Sn", "Sn", "Sn", "Sn", "Pt", "Pt", "Pt", "Pt", "Pt", "Pt", "Pt", "Pt", "Pt", "Pt", "Pt", "Pt", "Pt", "Pt", "Pt", "Sn", "Sn", "Sn", "Sn", "Sn", "Pt", "Pt", "Pt", "Pt", "Pt", "Pt", "Pt", "Pt", "Pt", "Pt", "Pt", "Pt", "Pt", "Pt", "Pt", "Sn", "Sn", "Sn", "Sn", "Sn"], "positions_angstrom": [[-2.808, -11.484, 5.5], [-7.205, -11.484, 5.5], [-2.808, -8.616, 5.5], [-7.205, -8.616, 5.5], [-2.808, -5.747, 5.5], [-7.205, -5.747, 5.5], [-2.808, -2.878, 5.5], [-7.205, -2.878, 5.5], [-2.808, -0.01, 5.5], [-7.205, -0.01, 5.5], [-2.289, -10.049, 6.474], [-6.687, -10.049, 6.474], [-2.289, -7.181, 6.474], [-6.687, -7.181, 6.474], [-2.289, -4.312, 6.474], [-6.687, -4.312, 6.474], [-2.289, -1.443, 6.474], [-6.687, -1.443, 6.474], [-2.289, -12.918, 6.474], [-6.687, 1.425, 6.474], [-1.214, -11.475, 7.255], [-5.612, -11.475, 7.255], [-1.214, -8.606, 7.255], [-5.612, -8.606, 7.255], [-1.214, -5.738, 7.255], [-5.612, -5.738, 7.255], [-1.214, -2.869, 7.255], [-5.612, -2.869, 7.255], [-1.214, -0.0, 7.255], [-5.612, -0.0, 7.255], [-3.49, -10.042, 7.864], [-7.887, -10.042, 7.864], [-3.49, -7.173, 7.864], [-7.887, -7.173, 7.864], [-3.49, -4.304, 7.864], [-7.887, -4.304, 7.864], [-3.49, -1.436, 7.864], [-7.887, -1.436, 7.864], [-3.49, -12.91, 7.864], [-7.887, 1.433, 7.864], [-0.013, -11.476, 8.679], [-4.41, -11.476, 8.679], [-0.013, -8.607, 8.679], [-4.41, -8.607, 8.679], [-0.013, -5.738, 8.679], [-4.41, -5.738, 8.679], [-0.013, -2.87, 8.679], [-4.41, -2.87, 8.679], [-0.013, -0.001, 8.679], [-4.41, -0.001, 8.679], [-0.854, -10.04, 9.542], [-5.252, -10.04, 9.542], [-0.854, -7.172, 9.542], [-5.252, -7.172, 9.542], [-0.854, -4.303, 9.542], [-5.252, -4.303, 9.542], [-0.854, -1.434, 9.542], [-5.252, -1.434, 9.542], [-0.854, -12.909, 9.542], [-5.252, 1.434, 9.542], [-3.064, -11.474, 10.078], [-7.462, -11.472, 10.075], [-3.063, -8.608, 10.081], [-7.464, -8.6, 10.09], [-3.064, -5.74, 10.076], [-7.465, -5.74, 10.086], [-3.062, -2.87, 10.073], [-7.46, -2.869, 10.072], [-3.064, -0.002, 10.073], [-7.461, 0.002, 10.073], [-2.194, -10.043, 10.89], [-6.59, -10.04, 10.891], [-2.192, -7.174, 10.886], [-6.59, -7.168, 10.894], [-2.189, -4.302, 10.881], [-6.588, -4.298, 10.886], [-2.194, -1.437, 10.888], [-6.588, -1.43, 10.884], [-2.196, -12.913, 10.887], [-6.592, 1.436, 10.887], [-1.271, -11.472, 11.729], [-5.668, -11.467, 11.722], [-1.272, -8.611, 11.738], [-5.676, -8.587, 11.746], [-1.276, -5.742, 11.728], [-5.676, -5.737, 11.735], [-1.27, -2.875, 11.729], [-5.669, -2.864, 11.728], [-1.272, -0.002, 11.722], [-5.67, 0.006, 11.726], [-3.378, -10.032, 12.361], [-7.779, -10.046, 12.35], [-3.39, -7.167, 12.351], [-7.794, -7.171, 12.393], [-3.377, -4.293, 12.338], [-7.779, -4.303, 12.343], [-3.381, -1.429, 12.349], [-7.781, -1.435, 12.336], [-3.383, -12.902, 12.348], [-7.778, 1.434, 12.352], [-0.065, -11.507, 13.09], [-4.465, -11.459, 13.093], [-0.067, -8.608, 13.104], [-4.458, -8.592, 13.108], [-0.052, -5.752, 13.076], [-4.438, -5.703, 13.071], [-0.058, -2.878, 13.093], [-4.463, -2.846, 13.098], [-0.075, -0.018, 13.095], [-4.465, 0.02, 13.094], [-0.617, -10.07, 14.127], [-5.005, -10.02, 14.091], [-0.579, -7.182, 14.102], [-4.94, -7.119, 14.133], [-0.55, -4.329, 14.109], [-4.97, -4.288, 14.094], [-0.597, -1.452, 14.094], [-4.974, -1.413, 14.104], [-0.598, -12.924, 14.093], [-4.989, 1.46, 14.095], [-16.212, -3.984, 17.477], [-10.98, -17.197, 17.472], [-9.179, -11.994, 17.496], [-12.697, -7.995, 17.478], [-14.482, -13.17, 17.477], [-8.067, -9.48, 17.469], [-11.579, -5.51, 17.457], [-9.852, -14.654, 17.504], [-13.341, -10.648, 17.482], [-15.101, -15.832, 17.462], [-14.279, -5.837, 17.494], [-9.014, -4.691, 17.445], [-16.055, -10.996, 17.497], [-10.755, -9.804, 17.439], [-12.542, -15.019, 17.477], [-9.883, -7.393, 16.632], [-13.467, -3.45, 16.721], [-11.683, -12.59, 16.88], [-15.196, -8.569, 16.856], [-8.202, -16.592, 16.861], [-10.161, -5.866, 19.858], [-13.683, -16.198, 19.863], [-11.917, -11.027, 19.859], [-15.444, -7.014, 19.871], [-8.404, -15.049, 19.87], [-11.103, -8.405, 19.859], [-14.628, -4.389, 19.877], [-12.868, -13.567, 19.862], [-7.589, -12.419, 19.879], [-9.354, -17.583, 19.847], [-8.467, -7.904, 19.857], [-11.99, -3.898, 19.858], [-10.228, -13.069, 19.87], [-13.744, -9.051, 19.856], [-15.508, -14.224, 19.857], [-12.844, -6.426, 19.76], [-7.575, -5.275, 19.736], [-14.603, -11.588, 19.757], [-9.33, -10.435, 19.743], [-11.094, -15.608, 19.761], [-9.598, -8.926, 22.266], [-13.116, -4.91, 22.266], [-11.357, -14.09, 22.266], [-14.875, -10.074, 22.266], [-7.839, -18.106, 22.266], [-8.718, -6.344, 22.267], [-12.236, -16.671, 22.267], [-10.477, -11.508, 22.267], [-13.995, -7.492, 22.267], [-15.754, -12.655, 22.267], [-11.357, -6.918, 22.267], [-14.875, -2.902, 22.267], [-13.116, -12.082, 22.267], [-7.839, -10.934, 22.267], [-9.598, -16.098, 22.267], [-15.754, -5.484, 22.267], [-10.477, -4.336, 22.267], [-8.718, -13.516, 22.267], [-12.236, -9.5, 22.267], [-13.996, -14.663, 22.267], [-16.048, -3.954, 24.581], [-10.77, -17.15, 24.581], [-9.012, -11.986, 24.581], [-12.53, -7.97, 24.581], [-14.289, -13.133, 24.581], [-8.132, -9.404, 24.582], [-11.65, -5.388, 24.582], [-9.891, -14.568, 24.582], [-13.409, -10.552, 24.582], [-15.168, -15.715, 24.582], [-14.289, -5.962, 24.582], [-9.011, -4.814, 24.582], [-16.048, -11.125, 24.582], [-10.77, -9.978, 24.582], [-12.53, -15.142, 24.582], [-9.891, -7.396, 24.582], [-13.409, -3.38, 24.582], [-11.65, -12.56, 24.582], [-15.168, -8.544, 24.582], [-8.132, -16.576, 24.582]]}, "structure_relaxed_by_DFT": {"cell_angstrom": [[-8.795, 2.869, 0.0], [0.0, -14.343, 0.0], [0.0, 0.0, 30.081]], "elements": ["O", "O", "O", "O", "O", "O", "O", "O", "O", "O", "Ge", "Ge", "Ge", "Ge", "Ge", "Ge", "Ge", "Ge", "Ge", "Ge", "O", "O", "O", "O", "O", "O", "O", "O", "O", "O", "O", "O", "O", "O", "O", "O", "O", "O", "O", "O", "Ge", "Ge", "Ge", "Ge", "Ge", "Ge", "Ge", "Ge", "Ge", "Ge", "O", "O", "O", "O", "O", "O", "O", "O", "O", "O", "O", "O", "O", "O", "O", "O", "O", "O", "O", "O", "Ge", "Ge", "Ge", "Ge", "Ge", "Ge", "Ge", "Ge", "Ge", "Ge", "O", "O", "O", "O", "O", "O", "O", "O", "O", "O", "O", "O", "O", "O", "O", "O", "O", "O", "O", "O", "Ge", "Ge", "Ge", "Ge", "Ge", "Ge", "Ge", "Ge", "Ge", "Ge", "O", "O", "O", "O", "O", "O", "O", "O", "O", "O", "Pt", "Pt", "Pt", "Pt", "Pt", "Pt", "Pt", "Pt", "Pt", "Pt", "Pt", "Pt", "Pt", "Pt", "Pt", "Sn", "Sn", "Sn", "Sn", "Sn", "Pt", "Pt", "Pt", "Pt", "Pt", "Pt", "Pt", "Pt", "Pt", "Pt", "Pt", "Pt", "Pt", "Pt", "Pt", "Sn", "Sn", "Sn", "Sn", "Sn", "Pt", "Pt", "Pt", "Pt", "Pt", "Pt", "Pt", "Pt", "Pt", "Pt", "Pt", "Pt", "Pt", "Pt", "Pt", "Sn", "Sn", "Sn", "Sn", "Sn", "Pt", "Pt", "Pt", "Pt", "Pt", "Pt", "Pt", "Pt", "Pt", "Pt", "Pt", "Pt", "Pt", "Pt", "Pt", "Sn", "Sn", "Sn", "Sn", "Sn"], "positions_angstrom": [[-2.808, -11.484, 5.5], [-7.205, -11.484, 5.5], [-2.808, -8.616, 5.5], [-7.205, -8.616, 5.5], [-2.808, -5.747, 5.5], [-7.205, -5.747, 5.5], [-2.808, -2.878, 5.5], [-7.205, -2.878, 5.5], [-2.808, -0.01, 5.5], [-7.205, -0.01, 5.5], [-2.289, -10.049, 6.474], [-6.687, -10.049, 6.474], [-2.289, -7.181, 6.474], [-6.687, -7.181, 6.474], [-2.289, -4.312, 6.474], [-6.687, -4.312, 6.474], [-2.289, -1.443, 6.474], [-6.687, -1.443, 6.474], [-2.289, -12.918, 6.474], [-6.687, 1.425, 6.474], [-1.214, -11.475, 7.255], [-5.612, -11.475, 7.255], [-1.214, -8.606, 7.255], [-5.612, -8.606, 7.255], [-1.214, -5.738, 7.255], [-5.612, -5.738, 7.255], [-1.214, -2.869, 7.255], [-5.612, -2.869, 7.255], [-1.214, -0.0, 7.255], [-5.612, -0.0, 7.255], [-3.49, -10.042, 7.864], [-7.887, -10.042, 7.864], [-3.49, -7.173, 7.864], [-7.887, -7.173, 7.864], [-3.49, -4.304, 7.864], [-7.887, -4.304, 7.864], [-3.49, -1.436, 7.864], [-7.887, -1.436, 7.864], [-3.49, -12.91, 7.864], [-7.887, 1.433, 7.864], [-0.013, -11.476, 8.679], [-4.41, -11.476, 8.679], [-0.013, -8.607, 8.679], [-4.41, -8.607, 8.679], [-0.013, -5.738, 8.679], [-4.41, -5.738, 8.679], [-0.013, -2.87, 8.679], [-4.41, -2.87, 8.679], [-0.013, -0.001, 8.679], [-4.41, -0.001, 8.679], [-0.854, -10.04, 9.542], [-5.252, -10.04, 9.542], [-0.854, -7.172, 9.542], [-5.252, -7.172, 9.542], [-0.854, -4.303, 9.542], [-5.252, -4.303, 9.542], [-0.854, -1.434, 9.542], [-5.252, -1.434, 9.542], [-0.854, -12.909, 9.542], [-5.252, 1.434, 9.542], [-3.069, -11.474, 10.058], [-7.464, -11.471, 10.058], [-3.066, -8.608, 10.058], [-7.465, -8.602, 10.07], [-3.066, -5.739, 10.054], [-7.469, -5.74, 10.065], [-3.063, -2.869, 10.052], [-7.463, -2.868, 10.05], [-3.067, -0.003, 10.054], [-7.463, 0.004, 10.052], [-2.207, -10.043, 10.896], [-6.596, -10.038, 10.902], [-2.205, -7.175, 10.892], [-6.604, -7.17, 10.902], [-2.197, -4.302, 10.886], [-6.603, -4.296, 10.891], [-2.205, -1.438, 10.899], [-6.601, -1.429, 10.89], [-2.21, -12.915, 10.895], [-6.606, 1.438, 10.897], [-1.281, -11.475, 11.704], [-5.674, -11.47, 11.705], [-1.283, -8.612, 11.72], [-5.684, -8.585, 11.738], [-1.286, -5.742, 11.709], [-5.688, -5.736, 11.712], [-1.279, -2.876, 11.716], [-5.679, -2.863, 11.707], [-1.282, -0.006, 11.706], [-5.682, 0.007, 11.713], [-3.395, -10.033, 12.352], [-7.794, -10.048, 12.339], [-3.412, -7.165, 12.329], [-7.815, -7.172, 12.378], [-3.392, -4.293, 12.321], [-7.798, -4.304, 12.334], [-3.405, -1.431, 12.336], [-7.802, -1.438, 12.315], [-3.402, -12.905, 12.338], [-7.799, 1.432, 12.348], [-0.076, -11.514, 13.073], [-4.475, -11.455, 13.091], [-0.081, -8.605, 13.104], [-4.47, -8.588, 13.125], [-0.072, -5.752, 13.076], [-4.448, -5.694, 13.049], [-0.072, -2.882, 13.102], [-4.481, -2.842, 13.097], [-0.097, -0.023, 13.107], [-4.488, 0.024, 13.104], [-0.676, -10.079, 14.083], [-5.064, -10.024, 14.055], [-0.646, -7.181, 14.058], [-4.966, -7.094, 14.114], [-0.576, -4.332, 14.09], [-5.031, -4.286, 14.04], [-0.655, -1.458, 14.068], [-5.022, -1.414, 14.08], [-0.661, -12.921, 14.045], [-5.036, 1.468, 14.067], [-16.076, -3.986, 16.993], [-10.837, -17.207, 17.034], [-9.016, -12.006, 17.053], [-12.53, -8.0, 17.024], [-14.315, -13.172, 17.05], [-8.165, -9.392, 17.012], [-11.669, -5.437, 16.993], [-9.924, -14.594, 17.069], [-13.421, -10.58, 17.049], [-15.189, -15.751, 17.002], [-14.314, -5.994, 17.102], [-9.055, -4.865, 17.014], [-16.073, -11.16, 17.018], [-10.788, -9.988, 16.987], [-12.57, -15.196, 17.004], [-9.903, -7.405, 16.393], [-13.464, -3.459, 16.524], [-11.665, -12.596, 16.716], [-15.188, -8.565, 16.699], [-8.178, -16.612, 16.755], [-10.187, -5.876, 19.486], [-13.718, -16.207, 19.485], [-11.953, -11.034, 19.477], [-15.482, -7.027, 19.487], [-8.441, -15.056, 19.492], [-11.063, -8.456, 19.49], [-14.59, -4.439, 19.501], [-12.83, -13.62, 19.478], [-7.549, -12.474, 19.496], [-9.313, -17.635, 19.473], [-8.438, -7.875, 19.482], [-11.96, -3.87, 19.484], [-10.196, -13.036, 19.485], [-13.712, -9.014, 19.463], [-15.476, -14.195, 19.477], [-12.813, -6.444, 19.324], [-7.553, -5.306, 19.262], [-14.594, -11.611, 19.312], [-9.316, -10.455, 19.286], [-11.087, -15.634, 19.305], [-9.596, -8.924, 21.881], [-13.114, -4.908, 21.881], [-11.355, -14.088, 21.881], [-14.873, -10.072, 21.881], [-7.837, -18.104, 21.881], [-8.716, -6.342, 21.881], [-12.235, -16.669, 21.881], [-10.476, -11.506, 21.881], [-13.994, -7.49, 21.881], [-15.753, -12.653, 21.881], [-11.355, -6.916, 21.881], [-14.873, -2.9, 21.881], [-13.114, -12.08, 21.881], [-7.837, -10.932, 21.881], [-9.596, -16.096, 21.881], [-15.753, -5.482, 21.881], [-10.476, -4.334, 21.881], [-8.716, -13.514, 21.881], [-12.235, -9.498, 21.881], [-13.994, -14.661, 21.881], [-16.046, -3.952, 24.196], [-10.769, -17.147, 24.196], [-9.01, -11.984, 24.196], [-12.528, -7.968, 24.196], [-14.287, -13.131, 24.196], [-8.13, -9.402, 24.196], [-11.648, -5.386, 24.196], [-9.889, -14.566, 24.196], [-13.407, -10.55, 24.196], [-15.166, -15.713, 24.196], [-14.287, -5.96, 24.196], [-9.01, -4.812, 24.196], [-16.046, -11.123, 24.196], [-10.769, -9.976, 24.196], [-12.528, -15.139, 24.196], [-9.889, -7.394, 24.196], [-13.407, -3.378, 24.196], [-11.648, -12.558, 24.196], [-15.166, -8.542, 24.196], [-8.13, -16.574, 24.196]]}, "notes_on_the_results": {"known_limit": "The work to part is the strained film's, while the metal's surface energy is the unstrained one. The contact angle, the cap on the work of adhesion and any interface energy therefore mix the two, and may be biased where the strain changes the film's area by over 5%, as it does in this cell. The size of that bias wasn't calculated. The size of a negative barrier is unsure. Such a value says only that this method finds no barrier, with r²SCAN+rVV10's Fermi level above even HSE06's bulk conduction edge. Electrons can then enter the ceramic and bend its bands over 1 to 3 nm, so the value depends on the depth at which it's read, which here is the middle of a thin slab. On TiO₂ and titanates, and less so on NaTaO₃ and WO₃, a negative value may come more from the line-up than from bending, as it depends on which atoms place the edge. Which atoms place the edge correctly wasn't established."}, "run_times": ["search of a film's placings with PET-MAD (200 atoms): 105 s on 16 vCPUs (Intel Xeon).", "r²SCAN+rVV10 relaxation of a slab, 5 runs (80 to 200 atoms): 111 to 1,240 s each on 16 vCPUs (AMD EPYC, Intel Xeon).", "r²SCAN+rVV10 levels of a slab (200 atoms): 170 s on 16 vCPUs (AMD EPYC)."]}